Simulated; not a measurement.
{"formula": "Ti6Zn5In", "space_group": "Immm", "property": "relaxed structure and formation energy", "method": {"name": "r²SCAN", "program": "our DFT code", "known_error": "On alloys and other crystals with few anions or none in our tests, it missed measured formation enthalpies by 0.05 eV per atom and volumes by 1.5% on average. Its competing phases and elements may have used any of our builds. Put on one zero, their energies agreed within 0.13 meV per atom in nine of ten, but about one magnetic run in fifty ended in another state."}, "notes": ["A learned potential took the relaxation's first steps, and DFT finished it. No distortion of lower symmetry was looked for, except any that an order of spins or orbitals brings, so the crystal may be unstable against one.", "The hull is built from a list of measured and predicted phases of these elements, in the same method. Most of those were relaxed by a learned potential and then loosely by DFT, which in a few left the potential's cell as it was.", "In our tests the cohesive energies of 22 transition metals missed by 0.4 eV per atom on average, and a compound carries its elements' errors in proportion.", "The states at the Fermi level are averaged over about 0.1 eV.", "A label such as Ti1 counts that element's sites, in the structure's order.", "The formation energy is relative to ω-Ti (lower in r²SCAN than its usual form), hcp Zn and tetragonal In.", "Our list of phases has no other structure of this formula, so none was compared.", "r²SCAN can give a metal moments that are too large, or that the real one lacks, and can choose the wrong order."], "caution": "Some of these results are doubtful; see the notes after them.", "structure": {"cell": {"a": 3.985, "b": 8.061, "c": 11.973}, "sites": [["Ti", "4g", 0, 0.2327, 0], ["Ti", "8l", 0, 0.2589, 0.3315], ["Zn", "2b", 0, 0.5, 0.5], ["Zn", "4i", 0, 0, 0.1724], ["Zn", "4j", 0.5, 0, 0.3322], ["In", "2c", 0.5, 0.5, 0]], "relaxed_in": "r²SCAN", "before_relaxation": {"source": "a calculated one from the Alexandria database", "space_group": "Immm", "cell": {"a": 4.034, "b": 7.924, "c": 12.131}, "sites": [["Ti", "4g", 0, 0.2361, 0], ["Ti", "8l", 0, 0.2566, 0.3312], ["Zn", "2b", 0, 0.5, 0.5], ["Zn", "4i", 0, 0, 0.1701], ["Zn", "4j", 0.5, 0, 0.3314], ["In", "2c", 0.5, 0.5, 0]]}}, "values": {"formation_energy_eV_per_atom": -0.26, "energy_above_hull_meV_per_atom": 9, "cohesive_energy_eV_per_atom": 3.42, "band_gap_eV": 0.0, "states_at_fermi_level_per_eV_per_atom": 0.46, "unenhanced_sommerfeld_coefficient_mJ_per_K2_per_mol_of_atoms": 1.07, "density_g_per_cm3": 6.29, "volume_Å3_per_atom": 16.03, "magnetic_order": "ferromagnetic", "kind_of_order_is_decided_in_this_method": false, "net_moment_μB_per_formula_unit": 5.87, "dimensions_of_bonding": 3, "is_polar": false, "nearest_neighbours_Å": {"Ti–Zn": 2.74, "Zn–Zn": 2.76, "Zn–In": 2.83}, "neighbours": {"Ti1": "6 Zn (2 at 2.74, 2 at 2.79 and 2 at 2.95 Å), 4 Ti at 2.84 Å and 2 In at 2.93 Å [cuboctahedron]", "Ti2": "7 Zn at 2.76 to 2.89 Å, 4 Ti (2 at 2.79 and 2 at 2.84 Å) and 1 In at 2.90 Å [cuboctahedron]", "Zn1": "8 Ti (4 at 2.74 and 4 at 2.80 Å) and 4 Zn at 2.87 Å [cuboctahedron]", "Zn2": "4 Zn (2 at 2.76 and 2 at 2.87 Å) and 8 Ti (4 at 2.78, 2 at 2.79 and 2 at 2.83 Å) [cuboctahedron]", "Zn3": "8 Ti (2 at 2.76, 4 at 2.89 and 2 at 2.95 Å), 2 Zn at 2.76 Å and 2 In at 2.83 Å [cuboctahedron]", "In": "4 Zn at 2.83 Å and 8 Ti (4 at 2.90 and 4 at 2.93 Å) [cuboctahedron]"}, "shortest_distances_of_other_pairs_Å": {"In–In": 3.99}, "lowest_mixture_of_other_formulas": [{"formula": "TiZn", "space_group": "P4/mmm", "share_of_atoms": 0.667, "formation_energy_eV_per_atom": -0.263, "structure_is_by_analogy": true}, {"formula": "Ti2ZnIn", "space_group": "P4/mmm", "share_of_atoms": 0.333, "formation_energy_eV_per_atom": -0.283, "structure_is_from": "Alexandria"}], "energy_above_that_mixture_meV_per_atom": 9}, "repeats": [{"of": "relaxation and ground state", "report": ["VASP relaxed Ti₆Zn₅In again in r²SCAN, from our DFT code's structure but with its own starting spins, with VASP's own PAW files and energies of the elements. Our DFT code's values are in brackets.", "It has space group Immm, with a = 3.984 Å (3.985 Å), b = 8.075 Å (8.061 Å), c = 11.967 Å (11.973 Å), and no atom shifted by more than 0.001 Å within the cell.", "Formation energy: −0.264 eV per atom (−0.260).", "Volume: 16.04 Å³ per atom (16.03).", "Gap: 0.00 eV (0.00).", "Net moment: 5.79 μB per formula unit (5.87).", "Largest site moment: 0.80 μB (0.81).", "Magnetism: undecided, since the lowest states are too close to rank with confidence. One has opposed spins and no net moment, and the results here are for another, which is ferromagnetic, with a net moment of 5.79 μB per formula unit (μ₀M = 0.350 T). The moments within atomic spheres, whose radii are about 0.4 of each atom's shortest bond and so grow with it, are Ti1 0.80, Ti2 0.76 μB.", "No state is clearly lower than this one, of those found from 29 collinear starts. On the structure relaxed from parallel spins, rougher runs with fewer k-points give the states these energies in meV per Ti, by the share of pairs that are opposed: parallel, 0; none of Ti2–Ti2 at 2.80 Å, none of Ti1–Ti2 at 2.84 Å and all of Ti1–Ti1 at 3.74 Å, +3.0; half of Ti2–Ti2 at 2.80 Å, none of Ti1–Ti2 at 2.84 Å and none of Ti1–Ti1 at 3.74 Å, +9.9; all of Ti2–Ti2 at 2.80 Å, none of Ti1–Ti2 at 2.84 Å and none of Ti1–Ti1 at 3.74 Å, +24. With each relaxed and with the full k-points, the best other state lies 0.7 meV per Ti lower. That is within these runs' error, and here parallel spins are shown. The list leaves out further states, from +16.4 up."], "run_times": {"this_calculation": ["The learned potential PET-OMat, finite-difference Hessian to precondition DFT's relaxation, 7 runs: from 10 s (12 atoms) to 13 s (24 atoms) on 4 vCPUs, summing to 74 s."]}}], "notes_on_the_results": {"notes": ["The relaxed crystal is itself among the listed phases, one from Alexandria.", "The magnetic order is undecided, since the lowest states are too close to rank with confidence."]}, "run_times": {"relaxation_and_ground_state": ["The learned potential PET-MAD, first guess at the structure, which DFT may not use (12 atoms): 10 s on 4 vCPUs (AMD EPYC).", "Our DFT code, r²SCAN single point, 2 runs (12 atoms): 13 s (48 k-points, spin-polarised) and 15 s (288 k-points, light settings) on 4 vCPUs (AMD EPYC).", "Our DFT code, r²SCAN single point, 32 runs (spin-polarised): from 11 s (12 atoms, 288 k-points, light settings) to 61 s (24 atoms, 320 k-points) on 16 vCPUs (AMD EPYC), summing to 12 min.", "Our DFT code, r²SCAN relaxation, 3 runs (spin-polarised): from 14 s (12 atoms, 189 k-points, 6 steps) to 38 s (24 atoms, 120 k-points, 6 steps) on 16 vCPUs (AMD EPYC), summing to 89 s.", "Our DFT code, r²SCAN single point, 2 runs (spin-polarised, light settings): 97 s (12 atoms, 288 k-points) and 2.7 min (24 atoms, 144 k-points) on 16 vCPUs (AMD EPYC).", "Our DFT code, r²SCAN relaxation (24 atoms, 120 k-points, spin-polarised, 6 steps): 4.5 min on 16 vCPUs (AMD EPYC).", "Our DFT code, r²SCAN single point with band energies (12 atoms, 640 k-points, bands at 193 k-points, spin-polarised): 38 s on 16 vCPUs (AMD EPYC).", "Together these used 6.2 vCPU-hours."]}}